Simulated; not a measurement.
{"formula": "LiTlCuF6", "space_group": "C2/c", "property": "Bader charges", "method": {"name": "r²SCAN+U (U = 3 eV on Cu), with Bader's analysis of the density", "program": "our DFT code", "known_error": "In our tests on over 100 crystals, our DFT code's and VASP's mean charges of an element differed by 0.01 e in the median, and by about 0.3 e at most, in perchlorates, where our DFT code's match a calculation with all the electrons."}, "notes": ["A Bader charge is not an oxidation state: in a salt it's usually smaller, and in an alloy it also counts how the atoms share the space.", "Our own script averages the atoms' charges, and gives any maximum of the density on a bond between two like atoms of a non-metal or metalloid to those atoms.", "The values leave out spin–orbit coupling.", "The remaining notes are on the crystal's structure and ground state.", "In our tests on five chlorides and bromides, the gap in r²SCAN with a U was up to 1.5 eV too narrow. We have tested no fluoride, whose gap may be several eV too narrow.", "r²SCAN+U can choose the wrong magnetic order, or give one to a crystal that really has none.", "Where Cu is beyond divalent, the gap and the moments can be false: r²SCAN with a U gave both to LaCuO₃, whose films are paramagnetic metals (Wang et al., arXiv:2504.07369, 2025).", "With a U, an order of the d orbitals can distort a crystal far more than it really does."], "caution": "The crystal's structure or ground state is in some doubt; see the notes after the results.", "structure": {"cell": {"a": 5.022, "b": 9.06, "c": 9.512, "beta": 91.33}, "sites": [["Li", "4e", 0, 0.3383, 0.25], ["Tl", "4a", 0, 0, 0], ["Cu", "4e", 0, 0.668, 0.25], ["F", "8f", 0.1576, 0.4976, 0.1332], ["F", "8f", 0.1768, 0.17, 0.63], ["F", "8f", 0.1832, 0.1751, 0.1388]], "relaxed_in": "r²SCAN+U (U = 3 eV on Cu)", "starting_structure": "a calculated one from the Alexandria database"}, "values": {"mean_charges_e": {"Li": 0.92, "Tl": 1.98, "Cu": 1.47, "F": -0.73}, "mean_basin_volumes_Å3": {"Li": 2.8, "Tl": 15.0, "Cu": 8.6, "F": 13.6}}, "ground_state": {"method": "r²SCAN+U", "program": "our DFT code", "energy_above_hull_meV_per_atom": 18, "magnetic_order": "antiferromagnetic", "kind_of_order_is_decided_in_this_method": false}, "notes_on_the_results": {"notes": ["The remaining notes are on the crystal's structure and ground state.", "The crystal's relaxation began in space group P-31c with 18 atoms in the primitive cell, and didn't keep that symmetry.", "The magnetic order is undecided, since the lowest states are too close to rank with confidence.", "The gap depends on the order: in r²SCAN+U and on the same k-points, another state, with a net moment of 1.0 μB per formula unit, has a gap that is 0.11 eV narrower."]}, "run_times": {"this_property": ["Our DFT code, r²SCAN+U single point with Bader charges (18 atoms, 160 k-points, spin-polarised): 63 s on 16 vCPUs (Intel Xeon)."]}}